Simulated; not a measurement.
{"formula": "Rh2CoGa", "space_group": "P4/mmm", "property": "magnetic moments under pressure", "method": {"name": "r²SCAN, from cells of slightly less and more volume with the shape and atoms relaxed, at 0 K", "program": "dft", "known_error": "In our tests of r²SCAN on three strongly magnetic metals, the net moment's fall with pressure was within 12% of the measured one in two of them, but three times too small in YFe₂, and in 29 crystals whose d ln m/d ln V was 1 or more, another meta-GGA found no magnetic order in half, and typically differed by a factor of two in the rest."}, "notes": ["The remaining notes are on the crystal's structure and ground state.", "r²SCAN puts the magnetic metals Cr, Fe and Co too low in energy beside many of their compounds, so one that has been made can seem unstable, most of all where that element is among its competing phases.", "r²SCAN can give a metal moments that are too large, or that the real one lacks, and can choose the wrong order."], "values": {"log_moment_slope_with_log_volume": 0.25, "hydrostatic_bulk_modulus_GPa": 216}, "structure": {"cell": {"a": 4.214, "c": 2.992}, "sites": [["Rh", "2e", 0, 0.5, 0.5], ["Co", "1a", 0, 0, 0], ["Ga", "1c", 0.5, 0.5, 0]], "relaxed_in": "r²SCAN", "starting_structure": "a calculated one from the Alexandria database"}, "ground_state": {"method": "r²SCAN", "program": "dft", "energy_above_hull_meV_per_atom": 5, "magnetic_order": "ferromagnetic"}, "notes_on_the_results": {"notes": ["With 2% less and more volume (steps of 0.02 in ln V), and the shape and atoms relaxed, in the same magnetic order, the pressure changes by +4.52 and −4.11 GPa, which is a bulk modulus of 216 GPa. Each 1% of volume changes a by 0.33% and c by 0.34%.", "The integral of the spin density's size, which is 0.87 μB per atom, changes by −0.50% when squeezed and by +0.51% when stretched, so d ln m/d ln V is 0.25. The net moment changes by −0.007 and +0.006 μB per formula unit."]}, "run_times": {"this_property": ["r²SCAN relaxation in a fixed cell, 7 runs (4 atoms, 3,872 k-points, spin-polarised, 1 step): 10 to 16 s each on 16 vCPUs (AMD EPYC), summing to 1.7 min."]}}